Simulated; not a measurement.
{"formula": "C18H12N6", "space_group": "P-1", "property": "spin–orbit splittings at the band edges", "method": {"name": "r²SCAN with spin–orbit coupling", "program": "dft", "known_error": "In our tests on 11 semiconductors with no atom heavier than tellurium, r²SCAN's split-off energies were typically 5% under the measured ones (in Carrier and Wei, arXiv:cond-mat/0403409), while its gaps are usually too narrow, and its spin splittings have had only one test against measurement (Sakano et al., arXiv:1205.3005)."}, "notes": ["The bands, and so the gap, were made self-consistent with spin–orbit coupling, with no atom moved.", "The crystal has an inversion, which with time reversal keeps every level twofold, so no band's spins are split.", "Coordinates of k are in the reciprocal axes of the conventional cell.", "The remaining notes are on the crystal's structure and ground state.", "In a crystal of molecules, the gap in r²SCAN+rVV10 was typically 35 to 45% narrower than by G₀W₀ in our tests."], "values": {"r²SCAN_gap_without_the_coupling_eV": 2.93, "r²SCAN_gap_with_the_coupling_eV": 2.93, "valence_top_at": "near k = (−0.42, 0.42, 0.33)", "conduction_bottom_at": "Γ", "valence_spin_splitting_meV": 0, "valence_spin_splitting_coefficient_α_eV_Å": 0, "conduction_spin_splitting_meV": 0, "conduction_spin_splitting_coefficient_α_eV_Å": 0}, "structure": {"cell": {"a": 7.236, "b": 10.555, "c": 10.737, "alpha": 110.93, "beta": 102.09, "gamma": 108.44}, "sites": [["C", "2i", 0.0195, 0.3086, 0.2749], ["C", "2i", 0.0164, 0.3148, 0.4056], ["C", "2i", 0.0496, 0.3094, 0.7935], ["C", "2i", 0.0615, 0.8311, 0.8428], ["C", "2i", 0.0723, 0.8188, 0.5864], ["C", "2i", 0.0766, 0.8151, 0.4476], ["C", "2i", 0.1439, 0.958, 0.8233], ["C", "2i", 0.1871, 0.932, 0.3204], ["C", "2i", 0.188, 0.447, 0.9298], ["C", "2i", 0.2758, 0.4343, 0.0509], ["C", "2i", 0.3239, 0.0683, 0.3174], ["C", "2i", 0.3472, 0.7028, 0.0513], ["C", "2i", 0.413, 0.5646, 0.175], ["C", "2i", 0.4163, 0.206, 0.4401], ["C", "2i", 0.4499, 0.7023, 0.1761], ["C", "2i", 0.4304, 0.6823, 0.693], ["C", "2i", 0.46, 0.6673, 0.5658], ["C", "2i", 0.4734, 0.1748, 0.1913], ["H", "2i", 0.0778, 0.4101, 0.2632], ["H", "2i", 0.0775, 0.4203, 0.5011], ["H", "2i", 0.0662, 0.8436, 0.9484], ["H", "2i", 0.2039, 0.0692, 0.9121], ["H", "2i", 0.2402, 0.3245, 0.0456], ["H", "2i", 0.3324, 0.5886, 0.7046], ["H", "2i", 0.3641, 0.8092, 0.0522], ["H", "2i", 0.3876, 0.2106, 0.536], ["H", "2i", 0.3874, 0.5587, 0.4722], ["H", "2i", 0.4917, 0.5579, 0.2686], ["H", "2i", 0.4432, 0.1914, 0.731], ["H", "2i", 0.4984, 0.1586, 0.0918], ["N", "2i", 0.0462, 0.3148, 0.6706], ["N", "2i", 0.0602, 0.8117, 0.1957], ["N", "2i", 0.1528, 0.9539, 0.6995], ["N", "2i", 0.2001, 0.9403, 0.4491], ["N", "2i", 0.2233, 0.5791, 0.9291], ["N", "2i", 0.3516, 0.0524, 0.1942]], "relaxed_in": "r²SCAN+rVV10", "starting_structure": "a measured one from the Crystallography Open Database"}, "ground_state": {"method": "r²SCAN+rVV10", "program": "dft", "energy_above_hull_meV_per_atom": 233, "magnetic_order": "none"}, "notes_on_the_results": {"notes": ["Without the coupling, neither edge is a threefold level that lies clear of the other bands, so no split-off energy is given.", "The remaining notes are on the crystal's structure and ground state.", "Its volume ends 8% smaller than in the measured structure from which it began. The calculation leaves out thermal and zero-point expansion."]}, "run_times": {"this_property": ["r²SCAN single point, 2 runs (72 atoms): 19 s (24 k-points) and 30 s (72 k-points) on 16 vCPUs (Intel Xeon).", "r²SCAN single point with band energies, 3 runs (72 atoms, 24 k-points): from 9 s (bands at 15 k-points) to 58 s (bands at 77 k-points) on 16 vCPUs, summing to 79 s.", "r²SCAN+SOC single point with band energies (72 atoms, 24 k-points, with a search for the band edges over many further k-points): 54 s on 16 vCPUs (Intel Xeon).", "Together these used 49 vCPU-minutes."]}}